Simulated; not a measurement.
{"formula": "V2O3(SeO3)2", "space_group": "P2_1/c", "property": "doping limits", "method": {"name": "r²SCAN+rVV10 supercells of the charged native defects, at one k-point, corrected for their size, and set against HSE06's band edges", "program": "VASP 6.6.1, with our DFT code for the band edges and the permittivity, and pydefect 0.10.1 for the correction", "known_error": "Where two crystals' limits differed by 0.75 eV or more, the one with the lower value had reached the higher measured carrier density in 26 of 26 p-type pairs, mostly against three oxides, and 36 of 47 n-type ones, and in wide gaps the limits can be too hopeful by 0.7 eV or more."}, "notes": ["A limit is the Fermi level at which the first of these native defects costs nothing, and says nothing of whether a dopant dissolves or is shallow.", "The remaining notes are on the crystal's structure and ground state.", "In our tests on thirteen oxides of pentavalent V, the gap in r²SCAN was from 13% narrower than the measured one to 30% wider, and more often wider."], "caution": "Some of these results are doubtful; see the notes after them.", "structure": {"cell": {"a": 7.046, "b": 7.008, "c": 13.91, "beta": 101.2}, "sites": [["V", "4e", 0.0385, 0.1688, 0.4253], ["V", "4e", 0.388, 0.1286, 0.6313], ["Se", "4e", 0.0435, 0.72, 0.3581], ["Se", "4e", 0.4016, 0.6787, 0.6266], ["O", "4e", 0.0643, 0.537, 0.8412], ["O", "4e", 0.0918, 0.6967, 0.4829], ["O", "4e", 0.1708, 0.1707, 0.8932], ["O", "4e", 0.1864, 0.0618, 0.5305], ["O", "4e", 0.2023, 0.7355, 0.1656], ["O", "4e", 0.2025, 0.1924, 0.1654], ["O", "4e", 0.4672, 0.0974, 0.766], ["O", "4e", 0.4717, 0.7281, 0.4073], ["O", "4e", 0.4924, 0.1029, 0.3867]], "relaxed_in": "r²SCAN+rVV10", "starting_structure": "a calculated one from the Materials Project"}, "values": {"host_band_gap_eV": 3.3, "p_type_limit_above_valence_band_eV": null, "n_type_limit_below_conduction_band_eV": -0.33, "growth_for_these_limits": "the best for each doping", "are_only_lower_bounds": true}, "ground_state": {"method": "r²SCAN+rVV10", "program": "our DFT code", "energy_above_hull_meV_per_atom": 0, "magnetic_order": "none"}, "notes_on_the_results": {"notes": ["The limits are from vacancies of V, Se and O; the vacancy of a whole SeO₃ ion; interstitial V, Se and O; the antisites O on V, O on Se, V on O, V on Se, Se on O and Se on V. Of the sites of O, only three were calculated. Net charges are in brackets, with any spin. With its electrons paired, each is taken at its usual charges, or, if it has none, at growing charges of both signs, up to one that is too great for it, and beyond 4 only as far as its ions' full charges lead. Unpaired electrons are tried where one of those states has a level for them. A listed state needn't be the defect's stable one anywhere in the gap, and at a high charge may include carriers that the host traps beside it. No molecular ion was calculated as an interstitial. The supercell has 104 atoms, and its images lie 9.9 Å apart. There, at one mean-value k-point, away from Γ, VASP relaxed 156 defect structures with PBEsol, and then, with r²SCAN+rVV10, each defect's best at each charge that it held. A relaxation stops, often at its first step in the second functional, once it is predicted to gain under 4 meV more in the first or 8 meV in the second, and that gain is counted. One that runs out of steps may have up to 50 meV left. The size correction (after Kumagai and Oba) uses a static permittivity of 5 to 26 by axis.", "Aligned by the mean electrostatic potential, HSE06's valence-band top lies 0.55 eV below r²SCAN+rVV10's, and its conduction-band bottom 0.56 eV above r²SCAN+rVV10's, whose gap is 2.20 eV with the supercell's settings. HSE06 can make a gap this wide too narrow, and both limits too hopeful. In our tests the limits were up to 0.7 eV too hopeful in main-group oxides and nitrides, and the gaps fell shortest in salts, while those of titanates and a tantalate were about right. The chemical potentials are bounded by the crystal's competing phases, calculated in our DFT code with r²SCAN+rVV10 at 0 K, and by O₂ at 1000 K and 1 bar, with free energies from CODATA and the NIST-JANAF tables. Any lower form of its own formula is ignored.", "p-type limit: not settled, since the atoms didn't settle around one form of V on O (5+, spin 1) and the whole cell rearranged around one form of V on O (7+), which might pin first. The structures that did settle put it at 1.32 eV or more, counted from the valence-band top into the gap. With the Fermi level at that value, interstitial V (4+, spin 1/2) and interstitial Se (4+) cost nothing. This is with chemical potentials, counted from the elements at 0 K, of −6.04 eV for V, −0.16 eV for Se and −1.10 eV for O, in equilibrium with O₂ gas at 1000 K and 1 bar.", "In that growth, with the Fermi level at the valence-band top, the formation energies, in the order in which the donors would pin it, are −5.27 eV for interstitial V (4+, spin 1/2), −5.27 eV for interstitial Se (4+), −3.91 eV for interstitial Se (3+, spin 1/2), −2.45 eV for the O vacancy (2+), −5.93 eV for interstitial V (5+), −5.68 eV for Se on O (5+, spin 1/2), −6.65 eV for Se on O (6+), −4.01 eV for Se on O (4+), −4.78 eV for interstitial Se (5+, spin 1/2), −1.79 eV for the SeO₃ vacancy (2+), −2.62 eV for Se on O (3+, spin 1/2), −5.06 eV for interstitial Se (6+), −4.98 eV for V on O (6+, spin 1/2), −5.49 eV for V on O (7+), −3.08 eV for V on O (4+, spin 1/2), −3.75 eV for V on O (5+, spin 1), −1.48 eV for Se on O (2+), −1.49 eV for V on O (3+, spin 1), −0.31 eV for V on Se (+), −0.06 eV for Se on V (+), 0.09 eV for V on O (2+, spin 1/2), 3.40 eV for O on Se (3+, spin 1/2), 5.22 eV for O on Se (4+), 4.61 eV for O on V (3+), 4.23 eV for O on Se (2+), 2.22 eV for V on O (+, spin 1), 5.06 eV for O on V (2+, spin 1/2), 4.60 eV for O on Se (+, spin 1/2) and 5.83 eV for O on V (+, spin 1). Where a defect costs more at a greater charge, by these energies it never takes that charge with the Fermi level in the gap. For a lower form of O on V (3+) and a lower form of O on Se (2+) there is only a rough estimate from PBEsol, by which each would pin the Fermi level later. Interstitial V (4+, spin 1/2) has 6 O at 1.81 to 2.07 Å.", "n-type limit: −0.33 eV, counted from the conduction-band bottom into the gap, and so inside the band. Only with the Fermi level there would Se on V (−) cost nothing. In a gap this wide, the error in that edge leaves it open whether n-type doping is hindered. This is in the growth that favours n-type doping most, with chemical potentials, counted from the elements at 0 K, of −5.80 eV for V, 0.00 eV for Se and −1.19 eV for O, in equilibrium with elemental Se and solid V₂O₅ from our own calculations. The limit depends on how stable solid V₂O₅ really is, for which only a predicted structure was used.", "In that growth, with the Fermi level at the conduction-band bottom, the formation energies, in the order in which the acceptors would pin it, are 0.33 eV for Se on V (−), 1.55 eV for the Se vacancy (4−), 0.89 eV for interstitial O (2−), 2.49 eV for the V vacancy (5−), 3.34 eV for the V vacancy (4−, spin 1/2), 2.51 eV for the Se vacancy (3−, spin 1/2), 5.52 eV for O on V (5−), 4.01 eV for O on Se (3−, spin 1/2), 4.88 eV for O on V (3−), 4.04 eV for O on Se (2−), 2.07 eV for interstitial O (−, spin 1/2), 4.79 eV for O on V (2−, spin 1/2), 4.97 eV for O on Se (−, spin 1/2) and 6.14 eV for O on V (−). Where a defect costs more at a greater charge, by these energies it never takes that charge with the Fermi level in the gap. Se on V (−) has 3 O at 1.62 to 2.04 Å, where V had 4 O at 1.57 to 1.87 Å (of which 1 O is now 2.11 Å away).", "O on V (7−), O on V (4−), O on V (6−), O on Se (4−), O on Se (6−), O on Se (5−), V on O (−), Se on O (2−) and Se on O (−) are left out, since each doesn't hold that charge here, and gives electrons to the conduction band or to distant atoms. Whether a defect holds a charge was tested only in PBEsol or r²SCAN, so a state that is left out might be held with the Fermi level between r²SCAN's band edge and HSE06's. The n-type limit lies beyond r²SCAN's own band edge, so such a state could pin the Fermi level sooner. A hole or an electron in a wide orbital that is made of a band's own states is taken to move with that band's edge from r²SCAN to HSE06. The formation energies above include that change, which is 1.09 eV for O on Se (4+).", "A self-trapped electron in the perfect crystal, which isn't counted here, costs nothing with the Fermi level 0.43 eV below the conduction-band bottom, so by this method it pins the Fermi level there first.", "The remaining notes are on the crystal's structure and ground state.", "Learned potentials relaxed some other structures of this formula and put them higher, and DFT didn't calculate them, so one may still be lower."]}, "run_times": {"this_property": ["Our DFT code, r²SCAN single point, 2 runs (52 atoms): 10 s (18 k-points) and 24 s (72 k-points) on 16 vCPUs (AMD EPYC).", "Our DFT code, r²SCAN single point with band energies, 3 runs (52 atoms): from 13 s (18 k-points, bands at 5 k-points) to 37 s (18 k-points, bands at 66 k-points) on 16 vCPUs (AMD EPYC), summing to 64 s.", "Our DFT code, HSE06 single point (52 atoms, 18 k-points): 4.8 min on 32 vCPUs (AMD EPYC).", "Our DFT code, r²SCAN DFPT Γ-point phonons, permittivity and Born charges with their ground state (52 atoms, 24 k-points, further k-points of its own for the field's response): 5.8 min on 16 vCPUs (AMD EPYC).", "pydefect, finite-size charge corrections, 211 runs: 2 to 5 s each on 4 vCPUs, summing to 11 min.", "Its runs, timed or not, include those on the perfect crystal, and any on an element, but not those behind its hull of competing phases."]}}